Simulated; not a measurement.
{"formula": "Ta3WB4", "space_group": "Amm2", "property": "electric field gradients and quadrupole couplings", "method": {"name": "r²SCAN", "program": "dft", "known_error": "In our tests on 74 crystals, 83 quadrupole couplings of various elements lay typically 10% from the measured ones, and within 25% four times in five, though small ones can be far off."}, "notes": ["The gradients are for atoms at rest. Vzz is the tensor's principal value of largest size. A coupling is the size of eQVzz/h, for the isotope's tabulated quadrupole moment Q (Stone, IAEA, INDC(NDS)-0833, 2021). A site's number counts its element's sites in the structure's order.", "Spin–orbit coupling is left out, which can move the gradients at and beside Ta and W. In our tests it moved some heavy elements' by next to nothing, and Bi's in Bi₂Se₃ by over half.", "We haven't compared a gradient at W with measurement, so the known error doesn't cover it."], "caution": "Some of these results are doubtful; see the notes after them.", "values": {"sites": {"Ta1": {"Vzz_1e21_V_per_m2": -6.18, "asymmetry": 0.43, "isotope": "181Ta", "quadrupole_coupling_size_MHz": 474, "highest_NQR_line_MHz": 99.6}, "Ta2": {"Vzz_1e21_V_per_m2": 4.07, "asymmetry": 0.46, "isotope": "181Ta", "quadrupole_coupling_size_MHz": 312, "highest_NQR_line_MHz": 65.3}, "W": {"Vzz_1e21_V_per_m2": 10.3, "asymmetry": 0.08}, "B1": {"Vzz_1e21_V_per_m2": -0.45, "asymmetry": 0.64, "Vzz_axis": "along b", "isotope": "11B", "quadrupole_coupling_size_MHz": 0.44, "highest_NQR_line_MHz": 0.234}, "B2": {"Vzz_1e21_V_per_m2": -0.3, "asymmetry": 0.77, "Vzz_axis": "along b", "isotope": "11B", "quadrupole_coupling_size_MHz": 0.296, "highest_NQR_line_MHz": 0.162}, "B3": {"Vzz_1e21_V_per_m2": 0.33, "asymmetry": 0.74, "Vzz_axis": "at 48° to its shortest bond (to B)", "isotope": "11B", "quadrupole_coupling_size_MHz": 0.327, "highest_NQR_line_MHz": 0.178}}}, "structure": {"cell": {"a": 6.276, "b": 3.251, "c": 8.613}, "sites": [["Ta", "2a", 0, 0, 0], ["Ta", "4c", 0.2525, 0, 0.2915], ["W", "2b", 0.5, 0, 1.001], ["B", "2a", 0, 0, 0.7062], ["B", "2b", 0.5, 0, 0.7046], ["B", "4c", 0.2516, 0, 0.5844]], "relaxed_in": "r²SCAN", "starting_structure": "a calculated one, made by putting other elements into a structure from the Materials Project or the Crystallography Open Database and relaxing it with the learned potential PET-OMat"}, "ground_state": {"method": "r²SCAN", "program": "dft", "energy_above_hull_meV_per_atom": 1, "magnetic_order": "none"}, "notes_on_the_results": {"notes": ["By Löwdin's projections, B1's p orbital along the axis of Vzz holds 0.95 electrons, and the two across it 0.86 each on average; B2's p orbital along the axis of Vzz holds 0.94 electrons, and the two across it 0.87 each on average; B3's p orbital along the axis of Vzz holds 0.83 electrons, and the two across it 0.92 each on average. These counts move charge from anions to cations, so they compare only between sites with like neighbours, and to about 0.03 electron. In our tests an imbalance of under 0.2 electron followed the gradient poorly.", "At Ta1, Ta2 and W, a coarser mesh of k-points may change the gradient by up to a quarter, or by 0.04 × 10²¹ V/m² where it is small."]}, "run_times": {"this_property": ["r²SCAN single point with electric field gradients, 2 runs (8 atoms): 9 s (2,000 k-points) and 22 s (4,800 k-points) on 16 vCPUs (AMD EPYC).", "r²SCAN single point (8 atoms, 1,024 k-points): 33 s on 4 vCPUs (AMD EPYC).", "Together these used 10 vCPU-minutes."]}}